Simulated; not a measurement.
{"subject": "A step of wet etching: the Si–O bond of Si(OH)F₂–OSiH₃, attacked in water by H₂PO₄⁻, with 3 further water molecules", "context": "The cluster is a free molecule that stands for one site of SiO₂, with no lattice to hold it. The etchant is met in hot phosphoric acid. Clusters and etchants are crossed systematically, so this needn't be a workable etch, and one step's rate isn't a film's etch rate.", "cluster_smiles": "O[Si:1](F)(F)[O:2][SiH3]", "etchant_smiles": "[O-:3]P(O)(O)=O", "numbered_atoms": "1 is the centre, 2 leaves it, and 3 or an atom like it attacks. Protons on N, O, S and halogens are free to move, so the names are of the starting forms.", "total_charge": -1, "method": {"search": "A learned potential (OrbMol-v2), with a correction for the solvent that we fitted to DFT, searched at random for the complexes, intermediates and saddles, with protons passing directly or by way of the other molecules. It kept only paths on which the named etchant breaks the named bond, though a water may bind the centre too, and which leave the cluster's other bonds whole. So an attack by another of the molecules, on another bond or on a capping group may be faster. Most of that search ran on a quicker network that we taught to copy the potential, which then refined the lowest. All structures are closed shells, so no path by way of radicals, or of the solid's own electrons and holes, was searched.", "structures_and_vibrations": "B3LYP-D4 in PySCF, in a C-PCM continuum of water with SMD's radii (but at least 2 Å for metals), then converged the lowest candidates, followed each saddle downhill to both its ends by relaxations in short steps, and gave the vibrations, by differences of its forces. Its basis is def2-SVP on H to F, and def2-TZVP on heavier atoms without the main groups' f functions, with diffuse functions on N, chalcogens and halogens. Every structure, vibration and energy here is from DFT or beyond. ", "energies": "Final energies are single points by PySCF, in the def2-TZVPD basis with density fitting, in SMD's continuum of water at 25 °C, with SMD18's radii for Br and I and at least 2 Å for each metal. Elements past Kr have def2's scalar-relativistic core potentials, and there is no other relativity, no spin–orbit coupling and no counterpoise correction. The second continuum is C-PCM, with 1.2 times the van der Waals radii (1.32 Å for H, and at least 2.4 Å for metals) and no surface tensions. The values in a vacuum are on the same structures. There most ions with two or more negative charges don't bind their last electrons, which only the basis holds in. CCSD(T) is a composite estimate of its basis limit in a vacuum, with ωB97M-V's solvation energy added: Hartree–Fock in quadruple zeta, MP2's correlation extrapolated from triple and quadruple zeta (both by PySCF), and Psi4's DLPNO-CCSD(T) less its local MP2 in triple zeta, with its normal cut-offs, but for a tight one on pairs and looser ones on triples. The bases are jun-cc-pV(n+d)Z for H, B to F and Al to Cl, cc-pwCVnZ for the d block, and aug-cc-pwCVnZ less its highest diffuse shell for the heavier p block, with core potentials from Cu on. The d block's outer cores and the heavier p block's d shells are correlated, and other cores are frozen. On 14 small reactions of ours, the local approximation was 0.014 eV (0.6% of their mean size) from canonical CCSD(T) on average, and at most 0.04 eV (3%), and bound every complex a little too weakly.", "charges_and_bond_orders": "Charges, Wiberg's bond orders (both in intrinsic atomic orbitals) and frontier levels are ωB97M-V's in SMD. Atoms are numbered by their lines in that point's own structure, and angles are in degrees.", "free_energies": "A free energy adds to each method's energy the zero-point and thermal terms of a rigid rotor and harmonic oscillator, with Grimme's free-rotor entropy for soft modes, at 1 mol/L. Each state is the lowest arrangement that was found for it, with no symmetry number or entropy of conformers, so values are for one bond. Changes of conformer and of hydrogen bonds, the moves of protons away from an intermediate's centre or within the reactants' and products' complexes, and a metal's uptake of water are all taken to be fast.", "barriers_and_rates": "The barrier is the largest rise in free energy along the path, from the separate reactants, their complex, or any intermediate that is reached before that rise's top. B3LYP-D4, with estimated thermal terms, judges which minima off the path are so reached. But where such a minimum seemed deep enough to raise the barrier, and its way in lay within about 30 kJ/mol of that top, ωB97M-V at 25 °C settles it for all methods. Every method's barrier is along the path that is lowest by ωB97M-V, which needn't be its own lowest. Rates are Eyring's, with no tunnelling or recrossing. The continuum is that of pure water at 25 °C at every temperature, which is a rough stand-in for a hot or concentrated bath, and its own entropy is counted in the energy. Bringing molecules together costs a gas's entropy here, so a barrier from the separate reactants probably grows too fast with temperature, by roughly 15 kJ/mol in 100 K, and these rates give no reliable activation energy."}, "known_errors": "These calculations missed their check against measurements, in every method. On 31 measured rates of molecules in water, ωB97M-V's barriers are 13 kJ/mol (17%) off on average, which is over a hundredfold in rate. It orders 49 of 53 clearly different pairs of molecules' rates rightly, but its differences are about as far off as the measured ones are large. Against 19 etch rates of Si, Ge and their compounds, each taken as one site's barrier, it's 27 kJ/mol (30%) off, and orders only 16 of 21 clear pairs rightly, so it doesn't predict selectivities. Its 22 activation energies are 30 kJ/mol (51%) too low on average. No molecule tested an oxidation, fluoride's attack on Si, or any bond of Si or Ge but Si–O, and nothing tested HfO₂, ZrO₂, a low-k film or any III–V compound but AlN. For Si–O bonds, ωB97M-V's barriers are 13 kJ/mol (19%) too high on average for four methylsiloxanes with H₃O⁺ and OH⁻, but 30 (30%) too low against six etch rates of silica. In our own tests, three new searches in place of the one, with an earlier and less thorough way of following them up, moved 102 barriers by 4 kJ/mol (6%) on average, 13 of them by over 10, and by at most 26. Converging and vibrating the structures again in a triple-zeta basis on every atom moved 21 smaller cases' barriers by 1.2 kJ/mol (1.4%) on average, and by at most 4. The forces leave out the grid's response. Adding it, on a finer grid, moved 34 structures' free energies by 0.3 kJ/mol on average (0.4% of a typical barrier), and by at most 3.", "separate_reactants": {"about": "The zero of every level is the cluster alone at 1 mol/L, and the etchant together with its waters at 1 mol/L, each in the continuum.", "cluster": {"centre": "Si2", "centre's_charge": 2.09, "centre's_neighbours": [{"atoms": "Si2–O5", "group": "O(Si), which leaves", "length_ang": 1.585, "bond_order": 0.78, "charge": -1.02, "hydrogen_bonds_accepted": 0}, {"atoms": "Si2–O1", "group": "OH", "length_ang": 1.609, "bond_order": 0.79, "charge": -0.91, "hydrogen_bonds_accepted": 0, "angle_from_the_leaving_atom": 111}, {"atoms": "Si2–F3", "group": "F", "length_ang": 1.598, "bond_order": 0.64, "charge": -0.58, "hydrogen_bonds_accepted": 0, "angle_from_the_leaving_atom": 110}, {"atoms": "Si2–F4", "group": "F", "length_ang": 1.598, "bond_order": 0.64, "charge": -0.58, "hydrogen_bonds_accepted": 0, "angle_from_the_leaving_atom": 110}], "highest_filled_eV": -11.554, "lowest_empty_eV": 0.622, "imaginary_modes_counted_as_real_per_cm": ["61i"]}, "etchant_with_its_waters": {"molecules": "H₂PO₄⁻ + 3 H₂O", "highest_filled_eV": -10.132}}, "mechanism": "associative: the centre takes a new group, and the bond breaks afterwards", "lowest_path_found": [{"point": "the reactants' complex", "molecules": "Si₂H₄O₂F₂ + H₂PO₄⁻ + 3 H₂O", "free_energy_at_25_C_kJ_per_mol": {"ωB97M-V": 1.3, "PBE0-D3(BJ)": -0.7, "r²SCAN-D4": -4.3, "LC-ωPBE-D3(BJ)": 0.6, "ωB97M-V in C-PCM": -2.8}, "energy_without_thermal_terms_by_ωB97M-V_kJ_per_mol": -54.2, "centre": "Si2", "centre's_charge": 2.05, "centre's_neighbours": [{"atoms": "Si2–O5", "group": "O(Si), which leaves", "length_ang": 1.596, "bond_order": 0.77, "charge": -1.02, "hydrogen_bonds_accepted": 0}, {"atoms": "Si2–O1", "group": "OH", "length_ang": 1.602, "bond_order": 0.82, "charge": -0.93, "hydrogen_bonds_accepted": 1, "angle_from_the_leaving_atom": 117}, {"atoms": "Si2–F3", "group": "F", "length_ang": 1.603, "bond_order": 0.63, "charge": -0.58, "hydrogen_bonds_accepted": 0, "angle_from_the_leaving_atom": 110}, {"atoms": "Si2–F4", "group": "F", "length_ang": 1.603, "bond_order": 0.63, "charge": -0.58, "hydrogen_bonds_accepted": 0, "angle_from_the_leaving_atom": 107}]}, {"point": "saddle 1", "what": "Between the two ends of its descents, Si2–O11 forms.", "unstable_mode_per_cm": "149i", "that_mode_mostly_changes": ["Si2–O11"], "free_energy_at_25_C_kJ_per_mol": {"ωB97M-V": 6.1, "PBE0-D3(BJ)": 9.4, "r²SCAN-D4": 4.2, "LC-ωPBE-D3(BJ)": 7.3, "ωB97M-V in C-PCM": 3.3}, "energy_without_thermal_terms_by_ωB97M-V_kJ_per_mol": -56.6, "centre": "Si2", "centre's_charge": 2.0, "centre's_neighbours": [{"atoms": "Si2–O5", "group": "O(Si), which leaves", "length_ang": 1.62, "bond_order": 0.73, "charge": -1.02, "hydrogen_bonds_accepted": 0}, {"atoms": "Si2–O1", "group": "OH", "length_ang": 1.617, "bond_order": 0.81, "charge": -0.93, "hydrogen_bonds_accepted": 0, "angle_from_the_leaving_atom": 122}, {"atoms": "Si2–F3", "group": "F", "length_ang": 1.637, "bond_order": 0.57, "charge": -0.62, "hydrogen_bonds_accepted": 0, "angle_from_the_leaving_atom": 99}, {"atoms": "Si2–F4", "group": "F", "length_ang": 1.622, "bond_order": 0.6, "charge": -0.57, "hydrogen_bonds_accepted": 1, "angle_from_the_leaving_atom": 115}, {"atoms": "Si2–O11", "group": "O(P)", "length_ang": 2.293, "bond_order": 0.21, "charge": -1.0, "hydrogen_bonds_accepted": 1, "angle_from_the_leaving_atom": 82}]}, {"point": "intermediate 1", "what": "an adduct", "molecules": "Si₂H₆PO₆F₂⁻ + 3 H₂O", "free_energy_at_25_C_kJ_per_mol": {"ωB97M-V": -1.7, "PBE0-D3(BJ)": 1.4, "r²SCAN-D4": -2.7, "LC-ωPBE-D3(BJ)": -2.1, "ωB97M-V in C-PCM": -5.0}, "energy_without_thermal_terms_by_ωB97M-V_kJ_per_mol": -71.4, "centre": "Si2", "centre's_charge": 1.96, "centre's_neighbours": [{"atoms": "Si2–O5", "group": "O(Si), which leaves", "length_ang": 1.652, "bond_order": 0.69, "charge": -1.03, "hydrogen_bonds_accepted": 0}, {"atoms": "Si2–O1", "group": "OH", "length_ang": 1.685, "bond_order": 0.66, "charge": -0.86, "hydrogen_bonds_accepted": 2, "angle_from_the_leaving_atom": 121}, {"atoms": "Si2–F3", "group": "F", "length_ang": 1.699, "bond_order": 0.52, "charge": -0.65, "hydrogen_bonds_accepted": 0, "angle_from_the_leaving_atom": 92}, {"atoms": "Si2–F4", "group": "F", "length_ang": 1.64, "bond_order": 0.59, "charge": -0.6, "hydrogen_bonds_accepted": 0, "angle_from_the_leaving_atom": 118}, {"atoms": "Si2–O9", "group": "O(P)", "length_ang": 1.788, "bond_order": 0.49, "charge": -0.99, "hydrogen_bonds_accepted": 0, "angle_from_the_leaving_atom": 91}]}, {"point": "saddle 2", "what": "Between the two ends of its descents, Si2–O5 breaks and H19 moves from O9 to O5.", "unstable_mode_per_cm": "474i", "that_mode_mostly_changes": ["O9–H19", "O5–H19"], "free_energy_at_25_C_kJ_per_mol": {"ωB97M-V": 36.1, "PBE0-D3(BJ)": 32.3, "r²SCAN-D4": 26.8, "LC-ωPBE-D3(BJ)": 30.7, "ωB97M-V in C-PCM": 30.2}, "energy_without_thermal_terms_by_ωB97M-V_kJ_per_mol": -16.3, "centre": "Si2", "centre's_charge": 1.98, "centre's_neighbours": [{"atoms": "Si2–O5", "group": "OH(Si), which leaves", "length_ang": 1.901, "bond_order": 0.41, "charge": -0.91, "hydrogen_bonds_accepted": 0}, {"atoms": "Si2–O1", "group": "OH", "length_ang": 1.639, "bond_order": 0.75, "charge": -0.94, "hydrogen_bonds_accepted": 0, "angle_from_the_leaving_atom": 92}, {"atoms": "Si2–F3", "group": "F", "length_ang": 1.639, "bond_order": 0.59, "charge": -0.59, "hydrogen_bonds_accepted": 0, "angle_from_the_leaving_atom": 85}, {"atoms": "Si2–F4", "group": "F", "length_ang": 1.671, "bond_order": 0.54, "charge": -0.64, "hydrogen_bonds_accepted": 0, "angle_from_the_leaving_atom": 172}, {"atoms": "Si2–O7", "group": "O(P)", "length_ang": 1.676, "bond_order": 0.64, "charge": -0.99, "hydrogen_bonds_accepted": 0, "angle_from_the_leaving_atom": 88}], "other_changing_bonds": [{"atoms": "O5–H19", "length_ang": 1.152, "bond_order": 0.46}, {"atoms": "O9–H19", "length_ang": 1.264, "bond_order": 0.36}]}, {"point": "the products' complex", "molecules": "SiH₂PO₅F₂⁻ + SiH₄O + 3 H₂O", "free_energy_at_25_C_kJ_per_mol": {"ωB97M-V": 13.2, "PBE0-D3(BJ)": 5.9, "r²SCAN-D4": 3.0, "LC-ωPBE-D3(BJ)": 11.5, "ωB97M-V in C-PCM": 9.5}, "energy_without_thermal_terms_by_ωB97M-V_kJ_per_mol": -46.7, "centre": "Si2", "centre's_charge": 2.06, "centre's_neighbours": [{"atoms": "Si2–O5", "group": "OH(Si), which leaves", "length_ang": 4.063, "bond_order": 0, "charge": -0.92, "hydrogen_bonds_accepted": 1}, {"atoms": "Si2–O1", "group": "OH", "length_ang": 1.594, "bond_order": 0.85, "charge": -0.94, "hydrogen_bonds_accepted": 0}, {"atoms": "Si2–F3", "group": "F", "length_ang": 1.594, "bond_order": 0.65, "charge": -0.57, "hydrogen_bonds_accepted": 0}, {"atoms": "Si2–F4", "group": "F", "length_ang": 1.601, "bond_order": 0.63, "charge": -0.57, "hydrogen_bonds_accepted": 0}, {"atoms": "Si2–O7", "group": "O(P)", "length_ang": 1.614, "bond_order": 0.74, "charge": -0.99, "hydrogen_bonds_accepted": 0}]}], "barrier": {"at_25_C_kJ_per_mol": {"ωB97M-V": 37.8, "PBE0-D3(BJ)": 32.9, "r²SCAN-D4": 31.1, "LC-ωPBE-D3(BJ)": 32.8, "ωB97M-V in C-PCM": 35.2}, "range_over_the_methods_kJ_per_mol": 6.7, "that_range_as_percent_of_ωB97M-V's_barrier": 18, "by_ωB97M-V_it_runs": "from intermediate 1 to saddle 2", "its_parts_by_ωB97M-V_kJ_per_mol": {"energy_in_a_vacuum": 11.5, "the_continuum": 43.7, "zero_point_energy": -15.0, "thermal_enthalpy": 0.7, "minus_T_times_entropy": -3.1}, "the_same_rise_by_the_structures'_B3LYP-D4_kJ_per_mol": 36.3}, "rates": [{"celsius": 25, "barrier_by_ωB97M-V_kJ_per_mol": 37.8, "log10_of_the_rate_per_second_with_1_mol_per_L_of_etchant": {"ωB97M-V": 6.2, "PBE0-D3(BJ)": 7.0, "r²SCAN-D4": 7.3, "LC-ωPBE-D3(BJ)": 7.0, "ωB97M-V in C-PCM": 6.6}, "log10_of_the_dilute_rate_constant_from_the_separate_reactants_by_ωB97M-V_L_per_mol_s": 6.5}, {"celsius": 80, "barrier_by_ωB97M-V_kJ_per_mol": 46.5, "log10_of_the_rate_per_second_with_1_mol_per_L_of_etchant": {"ωB97M-V": 6.0, "PBE0-D3(BJ)": 6.6, "r²SCAN-D4": 7.4, "LC-ωPBE-D3(BJ)": 6.8, "ωB97M-V in C-PCM": 6.9}}, {"celsius": 160, "barrier_by_ωB97M-V_kJ_per_mol": 61.7, "log10_of_the_rate_per_second_with_1_mol_per_L_of_etchant": {"ωB97M-V": 5.5, "PBE0-D3(BJ)": 6.0, "r²SCAN-D4": 6.6, "LC-ωPBE-D3(BJ)": 6.2, "ωB97M-V in C-PCM": 6.2}}], "another_path": {"mechanism": "associative: the centre takes a new group, and the bond breaks afterwards", "points": ["the reactants' complex", "saddle 1", "intermediate 1", {"point": "saddle 3", "what": "Between the two ends of its descents, H20 moves from O10 to O14 and H26 moves from O14 to O5.", "unstable_mode_per_cm": "529i", "that_mode_mostly_changes": ["O14–H26", "O5–H26"], "free_energy_at_25_C_kJ_per_mol": {"ωB97M-V": 36.5, "PBE0-D3(BJ)": 34.0, "r²SCAN-D4": 25.9, "LC-ωPBE-D3(BJ)": 31.2, "ωB97M-V in C-PCM": 38.5}, "energy_without_thermal_terms_by_ωB97M-V_kJ_per_mol": -25.3, "centre": "Si2", "centre's_charge": 1.97, "centre's_neighbours": [{"atoms": "Si2–O5", "group": "OH(Si), which leaves", "length_ang": 1.835, "bond_order": 0.45, "charge": -0.9, "hydrogen_bonds_accepted": 0}, {"atoms": "Si2–O1", "group": "OH", "length_ang": 1.655, "bond_order": 0.72, "charge": -0.89, "hydrogen_bonds_accepted": 0, "angle_from_the_leaving_atom": 86}, {"atoms": "Si2–F3", "group": "F", "length_ang": 1.706, "bond_order": 0.51, "charge": -0.62, "hydrogen_bonds_accepted": 1, "angle_from_the_leaving_atom": 177}, {"atoms": "Si2–F4", "group": "F", "length_ang": 1.629, "bond_order": 0.6, "charge": -0.59, "hydrogen_bonds_accepted": 0, "angle_from_the_leaving_atom": 89}, {"atoms": "Si2–O7", "group": "O(P)", "length_ang": 1.654, "bond_order": 0.66, "charge": -0.99, "hydrogen_bonds_accepted": 0, "angle_from_the_leaving_atom": 91}], "other_changing_bonds": [{"atoms": "O5–H26", "length_ang": 1.174, "bond_order": 0.45}, {"atoms": "O10–H20", "length_ang": 1.554, "bond_order": 0.17}, {"atoms": "O14–H20", "length_ang": 1.024, "bond_order": 0.66}, {"atoms": "O14–H26", "length_ang": 1.247, "bond_order": 0.38}]}, {"point": "intermediate 2", "what": "an adduct", "molecules": "Si₂H₆PO₆F₂⁻ + 3 H₂O", "free_energy_at_25_C_kJ_per_mol": {"ωB97M-V": 35.6, "PBE0-D3(BJ)": 33.4, "r²SCAN-D4": 28.7, "LC-ωPBE-D3(BJ)": 31.9, "ωB97M-V in C-PCM": 31.3}, "energy_without_thermal_terms_by_ωB97M-V_kJ_per_mol": -26.6, "centre": "Si2", "centre's_charge": 1.98, "centre's_neighbours": [{"atoms": "Si2–O5", "group": "OH(Si), which leaves", "length_ang": 1.929, "bond_order": 0.38, "charge": -0.87, "hydrogen_bonds_accepted": 0}, {"atoms": "Si2–O1", "group": "OH", "length_ang": 1.64, "bond_order": 0.75, "charge": -0.91, "hydrogen_bonds_accepted": 1, "angle_from_the_leaving_atom": 90}, {"atoms": "Si2–F3", "group": "F", "length_ang": 1.663, "bond_order": 0.55, "charge": -0.63, "hydrogen_bonds_accepted": 0, "angle_from_the_leaving_atom": 175}, {"atoms": "Si2–F4", "group": "F", "length_ang": 1.631, "bond_order": 0.6, "charge": -0.58, "hydrogen_bonds_accepted": 0, "angle_from_the_leaving_atom": 84}, {"atoms": "Si2–O11", "group": "O(P)", "length_ang": 1.665, "bond_order": 0.66, "charge": -0.99, "hydrogen_bonds_accepted": 0, "angle_from_the_leaving_atom": 88}]}, {"point": "saddle 4", "what": "Between the two ends of its descents, Si2–O5 breaks.", "unstable_mode_per_cm": "139i", "that_mode_mostly_changes": ["Si2–O5"], "free_energy_at_25_C_kJ_per_mol": {"ωB97M-V": 39.2, "PBE0-D3(BJ)": 39.9, "r²SCAN-D4": 34.6, "LC-ωPBE-D3(BJ)": 40.0, "ωB97M-V in C-PCM": 35.1}, "energy_without_thermal_terms_by_ωB97M-V_kJ_per_mol": -22.8, "centre": "Si2", "centre's_charge": 2.01, "centre's_neighbours": [{"atoms": "Si2–O5", "group": "OH(Si), which leaves", "length_ang": 2.263, "bond_order": 0.21, "charge": -0.88, "hydrogen_bonds_accepted": 0}, {"atoms": "Si2–O1", "group": "OH", "length_ang": 1.617, "bond_order": 0.79, "charge": -0.91, "hydrogen_bonds_accepted": 1, "angle_from_the_leaving_atom": 85}, {"atoms": "Si2–F3", "group": "F", "length_ang": 1.633, "bond_order": 0.58, "charge": -0.61, "hydrogen_bonds_accepted": 0, "angle_from_the_leaving_atom": 175}, {"atoms": "Si2–F4", "group": "F", "length_ang": 1.609, "bond_order": 0.63, "charge": -0.57, "hydrogen_bonds_accepted": 0, "angle_from_the_leaving_atom": 79}, {"atoms": "Si2–O11", "group": "O(P)", "length_ang": 1.634, "bond_order": 0.7, "charge": -0.99, "hydrogen_bonds_accepted": 0, "angle_from_the_leaving_atom": 83}]}, "the products' complex"], "barrier_at_25_C_kJ_per_mol": {"ωB97M-V": 41.0, "PBE0-D3(BJ)": 40.6, "r²SCAN-D4": 38.9, "LC-ωPBE-D3(BJ)": 42.1, "ωB97M-V in C-PCM": 43.5}}, "net_reaction": {"about": "That bond's reaction with the neutral reagent, between separate molecules in the continuum with no explicit water, each at 1 mol/L but for water, which is pure. Against eight measured equilibria, ωB97M-V's net reactions are 28 kJ/mol (109%) too favourable for the four in which HF replaces a borate's OH, and 6 (47%) off on average for the rest.", "smiles": "O=P(O)(O)O + O[Si](F)(F)O[SiH3] >> O=P(O)(O)O[Si](O)(F)F + O[SiH3]", "free_energy_at_25_C_kJ_per_mol": {"ωB97M-V": 23.0, "PBE0-D3(BJ)": 22.6, "r²SCAN-D4": 22.3, "LC-ωPBE-D3(BJ)": 23.1, "CCSD(T)": 23.3, "ωB97M-V in C-PCM": 24.6}, "energy_without_thermal_terms_by_ωB97M-V_kJ_per_mol": 20.0}, "other_saddles_or_held_points": {"about": "These are the structures' own B3LYP-D4 energies, with no thermal terms, above the reactants' complex. None is on the paths above.", "list": [{"between": ["intermediate 1", "an adduct"], "is_a_saddle": true, "energy_kJ_per_mol": 26.4, "changing_bonds_ang": ["Si–O 2.65"]}, {"between": ["an adduct", "an adduct"], "is_a_saddle": true, "energy_kJ_per_mol": 37.7, "changing_bonds_ang": ["O–H 1.18", "O–H 1.23"]}, {"between": ["an adduct", "an adduct"], "is_a_saddle": true, "energy_kJ_per_mol": 38.2, "changing_bonds_ang": ["O–H 1.23", "O–H 1.55", "O–H 1.20", "O–H 1.03"]}, {"between": ["the products' complex", "an adduct"], "is_a_saddle": true, "energy_kJ_per_mol": 41.8, "changing_bonds_ang": ["Si–O 2.55"]}]}, "starts_in_the_search": 9460, "series": ["Si–OSiH₃, with OH or F on the centre, in which what changes is the number of F groups on the centre", "Si(OH)F₂–OSiH₃ with each etchant"], "structures_ang": {"the separate cluster": ["O -1.799 0.250 1.042", "Si -0.204 0.268 1.256", "F 0.288 1.692 1.790", "F 0.234 -0.749 2.408", "O 0.548 -0.094 -0.092", "Si 0.784 -0.392 -1.704", "H -2.414 0.453 1.764", "H -0.520 -0.711 -2.328", "H 1.712 -1.537 -1.819", "H 1.371 0.819 -2.318"], "the reactants' complex": ["O 1.363 -0.445 2.435", "Si 0.203 0.616 2.746", "F -1.252 -0.044 2.607", "F 0.284 0.954 4.311", "O 0.261 2.002 1.957", "Si 0.095 2.902 0.576", "O 2.257 -0.467 0.063", "P 1.115 -0.750 -0.889", "O 0.756 -2.310 -0.865", "O -0.146 -0.025 -0.234", "O 1.301 -0.369 -2.328", "O -0.875 -0.333 -3.922", "O -2.362 -0.148 -1.655", "O 0.582 -3.106 1.698", "H 1.789 -0.442 1.495", "H 1.193 2.607 -0.367", "H -1.226 2.662 -0.041", "H 0.186 4.317 1.007", "H 0.656 -2.667 0.064", "H 0.813 -2.260 2.133", "H -0.035 -0.329 -3.389", "H -1.006 -0.075 -0.754", "H -2.841 0.694 -1.612", "H -1.944 -0.167 -2.555", "H -0.328 -3.291 1.979", "H -0.839 0.473 -4.459"], "saddle 1": ["O 0.358 -3.062 -0.177", "Si -0.666 -2.264 0.786", "F -1.413 -3.559 1.452", "F -2.004 -1.643 0.109", "O -0.179 -1.531 2.146", "Si 0.842 -0.325 2.647", "O 1.934 -1.436 -1.590", "P 1.182 -0.175 -1.273", "O 2.224 0.966 -0.936", "O 0.413 0.403 -2.544", "O 0.170 -0.343 -0.147", "O -2.114 -0.397 -2.506", "O 0.994 3.185 -0.250", "O -1.377 1.872 0.135", "H 1.007 -2.549 -0.732", "H 0.254 1.013 2.432", "H 2.166 -0.433 1.997", "H 1.008 -0.540 4.106", "H 1.798 1.843 -0.666", "H -0.892 1.009 0.083", "H -0.550 0.119 -2.583", "H -2.719 0.361 -2.459", "H 0.093 2.822 -0.047", "H 1.322 3.540 0.590", "H -1.697 1.925 1.048", "H -2.156 -0.803 -1.620"], "intermediate 1": ["O 1.610 0.973 -0.252", "Si 0.270 1.804 -0.845", "F 1.218 3.189 -1.105", "F -0.086 1.771 -2.446", "O -0.740 2.630 0.169", "Si -2.096 2.247 1.028", "O -1.661 -1.956 -0.366", "P -1.341 -0.824 -1.424", "O -0.674 0.304 -0.603", "O -0.253 -1.401 -2.421", "O -2.571 -0.467 -2.169", "O 1.143 -0.232 2.222", "O 1.993 -1.670 -1.095", "O 0.453 -2.572 1.085", "H 2.416 1.512 -0.227", "H -2.507 3.487 1.730", "H -3.200 1.814 0.139", "H -1.826 1.194 2.034", "H 0.432 -3.329 1.689", "H 0.651 -1.556 -1.988", "H 1.965 -0.235 2.734", "H 1.368 0.224 1.379", "H 1.996 -0.738 -0.779", "H 1.623 -2.169 -0.336", "H -0.885 -2.224 0.219", "H 0.702 -1.777 1.629"], "saddle 2": ["O 0.165 -0.966 -2.883", "Si 0.705 0.225 -1.895", "F 2.318 0.384 -1.653", "F 0.786 1.381 -3.098", "O 0.784 -0.954 -0.406", "Si 1.980 -2.051 -0.003", "O -0.429 1.123 -1.048", "P -1.616 0.796 -0.037", "O -0.997 -0.174 0.994", "O -1.957 2.167 0.641", "O -2.807 0.267 -0.760", "O -0.052 3.241 2.017", "O 0.719 0.804 2.925", "O -2.010 -2.242 -1.784", "H -0.474 -1.598 -2.474", "H 2.477 -2.682 -1.244", "H 3.090 -1.379 0.711", "H 1.354 -3.058 0.884", "H -0.034 -0.694 0.362", "H -2.403 -1.416 -1.419", "H 0.339 2.426 2.426", "H -1.198 2.614 1.161", "H 0.066 0.385 2.318", "H 0.407 0.597 3.819", "H -1.859 -2.805 -1.009", "H 0.646 3.609 1.453"], "the products' complex": ["O 0.564 -0.297 -2.814", "Si 0.684 0.961 -1.844", "F 1.063 2.254 -2.696", "F 1.908 0.792 -0.826", "O 0.166 -2.475 0.261", "Si 1.811 -2.639 0.324", "O -0.646 1.314 -1.000", "P -1.731 0.600 -0.017", "O -0.935 -0.198 0.990", "O -2.424 1.846 0.657", "O -2.725 -0.135 -0.853", "O -0.752 3.239 2.105", "O 1.053 1.193 2.211", "O -1.195 -2.087 -2.147", "H -0.117 -1.029 -2.615", "H 2.109 -4.059 0.626", "H 2.431 -2.291 -0.979", "H 2.382 -1.767 1.380", "H -0.248 -1.615 0.569", "H -0.737 -2.433 -1.347", "H -0.019 2.578 2.218", "H -1.813 2.403 1.246", "H 0.379 0.613 1.774", "H 1.747 1.300 1.544", "H -1.889 -1.497 -1.769", "H -1.068 3.428 3.002"], "saddle 3": ["O 0.341 0.612 -1.915", "Si 0.559 1.259 -0.408", "F 2.255 1.287 -0.595", "F 0.550 2.867 -0.150", "O -1.271 1.271 -0.283", "Si -2.389 0.914 -1.486", "O 0.684 0.397 0.998", "P 0.255 -0.946 1.744", "O -0.422 -1.841 0.611", "O -0.822 -0.610 2.745", "O 1.509 -1.588 2.262", "O 1.358 -2.512 -1.235", "O 3.338 -1.248 0.208", "O -2.026 1.526 1.999", "H 1.145 0.459 -2.431", "H -2.213 1.817 -2.643", "H -3.703 1.171 -0.849", "H -2.311 -0.502 -1.897", "H 0.220 -2.146 -0.101", "H -1.627 0.674 2.401", "H 2.151 -2.089 -0.817", "H 1.157 -1.956 -2.003", "H 2.792 -1.378 1.022", "H 3.144 -0.328 -0.054", "H -2.992 1.453 2.073", "H -1.684 1.437 0.803"], "intermediate 2": ["O 1.497 -0.114 1.083", "Si 0.191 0.518 1.847", "F 1.096 1.560 2.775", "F -0.426 -0.190 3.181", "O -0.962 -0.708 0.905", "Si -1.493 -2.251 1.308", "O -1.610 0.755 -0.942", "P -1.311 2.108 -0.288", "O -0.166 2.849 -1.096", "O -2.452 3.041 -0.108", "O -0.645 1.764 1.126", "O 0.050 -0.559 -2.661", "O 2.181 1.632 -1.020", "O 1.284 -2.046 -0.741", "H 1.373 -0.871 0.442", "H -2.636 -2.159 2.242", "H -1.914 -2.896 0.046", "H -0.369 -2.972 1.937", "H 0.728 2.383 -1.113", "H -1.320 -0.217 0.028", "H -0.573 -0.029 -2.106", "H 2.871 2.267 -0.774", "H -0.516 -1.060 -3.267", "H 2.101 1.027 -0.248", "H 0.849 -1.563 -1.491", "H 2.170 -2.269 -1.064"], "saddle 4": ["O 1.480 -0.069 1.106", "Si 0.285 0.662 1.913", "F 1.190 1.696 2.796", "F -0.398 -0.080 3.167", "O -1.059 -0.817 0.850", "Si -1.527 -2.367 1.212", "O -1.623 0.861 -0.981", "P -1.291 2.161 -0.272", "O -0.106 2.908 -1.020", "O -2.393 3.133 -0.047", "O -0.658 1.761 1.157", "O -0.003 -0.591 -2.600", "O 2.190 1.582 -1.111", "O 1.304 -1.991 -0.674", "H 1.330 -0.838 0.476", "H -2.753 -2.356 2.046", "H -1.798 -3.106 -0.043", "H -0.425 -3.001 1.967", "H 0.756 2.396 -1.107", "H -1.398 -0.315 0.041", "H -0.600 -0.013 -2.060", "H 2.922 2.190 -0.923", "H -0.597 -1.122 -3.151", "H 2.131 1.004 -0.321", "H 0.837 -1.538 -1.425", "H 2.203 -2.152 -0.997"]}, "run_times": ["search by a learned potential (OrbMol-v2) plus a model of solvation (26 atoms): 929 s on 32 vCPUs (AMD EPYC).", "convergence of saddles, with the descents to their ends, by B3LYP-D4 in C-PCM water, in PySCF, 9 runs (26 atoms): 494 to 925 s each on 16 vCPUs (AMD EPYC, Intel Xeon).", "relaxation of the lowest candidates by B3LYP-D4 in C-PCM water, in PySCF, 5 runs (26 atoms): 58 to 490 s each on 16 vCPUs (AMD EPYC, Intel Xeon).", "vibrations by B3LYP-D4 in C-PCM water, in PySCF, 8 runs (26 atoms): 437 to 826 s each on 32 vCPUs (AMD EPYC, Intel Xeon).", "search by a learned potential (OrbMol-v2) plus a model of solvation, 3 runs (6 to 10 atoms): 18 to 237 s each on 4 vCPUs (AMD EPYC, Intel Xeon).", "relaxation of the lowest candidates by B3LYP-D4 in C-PCM water, in PySCF, 5 runs (6 to 16 atoms): 17 to 294 s each on 4 vCPUs (AMD EPYC).", "vibrations by B3LYP-D4 in C-PCM water, in PySCF, 3 runs (6 to 10 atoms): 21 to 150 s each on 4 vCPUs (AMD EPYC, Intel Xeon).", "search by a learned potential (OrbMol-v2) plus a model of solvation, 2 runs (12 to 16 atoms): 117 to 438 s each on 16 vCPUs (AMD EPYC).", "vibrations by B3LYP-D4 in C-PCM water, in PySCF, 2 runs (12 to 16 atoms): 139 to 207 s each on 16 vCPUs (AMD EPYC).", "def2-TZVPD single points in PySCF, in four functionals in SMD water, and in ωB97M-V also in C-PCM and a vacuum, 8 runs (26 atoms): 474 to 730 s each on 8 vCPUs (AMD EPYC).", "def2-TZVPD single points in PySCF, in four functionals in SMD water, and in ωB97M-V also in C-PCM and a vacuum, 5 runs (6 to 16 atoms): 39 to 262 s each on 4 vCPUs (AMD EPYC, Intel Xeon)."]}